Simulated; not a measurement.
{"formula": "SeF", "space_group": "P1", "property": "relaxed structure and formation energy", "method": {"name": "r²SCAN+rVV10", "program": "dft", "known_error": "On crystals of molecules or chains in our tests, it missed measured formation enthalpies by 0.07 eV per atom and volumes by 3% on average; but in 131 F-rich crystals, r²SCAN+rVV10, mostly without a U, made every volume smaller than the measured one, by 6% on average. Its competing phases and elements may have used any of our builds. Put on one zero, their energies agreed within 0.13 meV per atom in nine of ten, but about one magnetic run in fifty ended in another state."}, "notes": ["The hull is built from a list of measured and predicted phases of these elements, in the same method. Most of those were relaxed by a learned potential and then loosely by DFT, which in a few left the potential's cell as it was.", "A label such as Se1 counts that element's sites, in the structure's order.", "The formation energy is relative to trigonal Se and F₂ molecules.", "The gap of a halide in r²SCAN+rVV10 is typically 25 to 35% too narrow, by our tests."], "caution": "Some of these results are doubtful; see the notes after them.", "values": {"formation_energy_eV_per_atom": -1.109, "energy_above_hull_meV_per_atom": 38, "cohesive_energy_eV_per_atom": 2.9, "band_gap_eV": 1.72, "gap_is_direct": false, "least_direct_gap_eV": 1.91, "density_g_per_cm3": 4.13, "volume_Å3_per_atom": 19.69, "magnetic_order": "none", "dimensions_of_bonding": 1, "is_polar": true, "nearest_neighbours_Å": {"Se–F": 1.72, "Se–Se": 2.32}, "neighbours": {"Se1, Se3 and Se4": "2 Se at 2.32 to 2.40 Å (99 to 106° apart)", "Se2": "4 F at 1.72 to 1.82 Å", "F1, F2, F3 and F4": "1 Se at 1.72 to 1.82 Å"}, "lowest_mixture_of_other_formulas": [{"formula": "SeF4", "space_group": "P2_12_12_1", "share_of_atoms": 0.625, "formation_energy_eV_per_atom": -1.834, "structure_is_from": "the Materials Project"}, {"formula": "Se", "share_of_atoms": 0.375}], "energy_above_that_mixture_meV_per_atom": 38}, "structure": {"cell": {"a": 4.871, "b": 4.538, "c": 7.569, "alpha": 100.03, "beta": 103.29, "gamma": 98.06}, "sites": [["Se", "1a", 0, 0, 0], ["Se", "1a", 0.1089, 0.6205, 0.666], ["Se", "1a", 0.4187, 0.0013, 0.233], ["Se", "1a", 0.6628, 0.6648, 0.0945], ["F", "1a", 0.1384, 0.4414, 0.4505], ["F", "1a", 0.4356, 0.895, 0.6951], ["F", "1a", 0.7475, 0.4046, 0.6141], ["F", "1a", 0.944, 0.8885, 0.5719]], "relaxed_in": "r²SCAN+rVV10", "before_relaxation": {"source": "a calculated one from the Alexandria database", "space_group": "P1", "cell": {"a": 4.975, "b": 5.089, "c": 8.342, "alpha": 107.05, "beta": 100.63, "gamma": 99.39}, "sites": [["Se", "1a", 0, 0, 0], ["Se", "1a", 0.1372, 0.6869, 0.6611], ["Se", "1a", 0.4143, 0.0432, 0.211], ["Se", "1a", 0.649, 0.7099, 0.079], ["F", "1a", 0.209, 0.5544, 0.4555], ["F", "1a", 0.4629, 0.9709, 0.7327], ["F", "1a", 0.7896, 0.4406, 0.5783], ["F", "1a", 0.971, 0.9327, 0.6007]]}}, "notes_on_the_results": {"notes": ["DFT reaches this structure both by itself and after a learned potential has taken the relaxation's first steps. No distortion of lower symmetry was looked for, except any that an order of spins or orbitals brings, so the crystal may be unstable against one.", "The crystal's relaxation moved far from the starting structure.", "The strongest bonds, judged by their lengths, form chains and separate SeF₄ groups, and the shortest contact between those is F–F at 2.65 Å. That joins two of one kind of part, and not parts of different kinds.", "Another structure of this formula, one from Alexandria in space group P1 too, lies 5 meV per atom below the crystal, which counts as a tie, and its volume is about 4% larger.", "No moments survive from a start with parallel spins.", "The band gap is indirect, from a point near k = (0.39, 0.43, −0.47) to the zone-boundary point k = (0.5, 0, −0.5). The least direct gap lies at the zone-boundary point k = (0.5, 0, −0.5). Here k is in the reciprocal axes of the conventional cell."]}, "run_times": {"relaxation_and_ground_state": ["The learned potential PET-MAD, first guess at the structure, which DFT may not use (8 atoms): 13 s on 4 vCPUs (AMD EPYC).", "r²SCAN+rVV10 single point, 2 runs (8 atoms, spin-polarised): 22 s (72 k-points) and 24 s (64 k-points) on 4 vCPUs (AMD EPYC).", "r²SCAN+rVV10 relaxation, 5 runs (8 atoms): from 8 s (72 k-points, 2 steps) to 26 s (280 k-points, 6 steps) on 16 vCPUs (AMD EPYC), summing to 79 s.", "r²SCAN+rVV10 single point with band energies (8 atoms, 72 k-points, bands at 198 k-points): 11 s on 16 vCPUs (AMD EPYC).", "r²SCAN+rVV10 single point with band energies, 2 runs (8 atoms, 72 k-points): 13 s (bands at 15 k-points) and 15 s (bands at 22 k-points) on 4 vCPUs (AMD EPYC).", "Together these used 30 vCPU-minutes."]}}